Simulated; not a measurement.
{"formula": "CsCaTiF6", "space_group": "C2/m", "property": "a calculation that gave no result", "of": {"calculation": "magnetocrystalline anisotropy", "settings": {"functional": "r2SCAN", "self-consistent": false}}, "method": {"name": "magnetocrystalline anisotropy, for the crystal as relaxed in r²SCAN+U (U = 1.4 eV on Ti)", "program": "dft"}, "notes": ["The remaining notes are on the crystal's structure and ground state.", "In our tests on five chlorides and bromides, the gap in r²SCAN with a U was up to 1.5 eV too narrow. We have tested no fluoride, whose gap may be several eV too narrow.", "r²SCAN+U can choose the wrong magnetic order, or give one to a crystal that really has none.", "A U can give moments to a compound with one d electron that really has none, as it does the metal SrVO₃, and VO₂, whose ions really pair.", "With a U, an order of the d orbitals can distort a crystal far more than it really does."], "caution": "The crystal's structure or ground state is in some doubt; see the notes after the results.", "structure": {"cell": {"a": 13.228, "b": 7.862, "c": 7.813, "beta": 125.59}, "sites": [["Cs", "4i", 0.3648, 0, 0.6136], ["Ca", "4e", 0.25, 0.25, 0], ["Ti", "2a", 0, 0, 0], ["Ti", "2c", 0, 0, 0.5], ["F", "4i", 0.0375, 0, 0.2868], ["F", "4i", 0.345, 0, 0.1034], ["F", "8j", 0.1239, 0.1805, 0.0963], ["F", "8j", 0.1296, 0.1717, 0.6577]], "relaxed_in": "r²SCAN+U (U = 1.4 eV on Ti)", "starting_structure": "a calculated one from the Alexandria database"}, "ground_state": {"method": "r²SCAN+U", "program": "dft", "energy_above_hull_meV_per_atom": 43, "magnetic_order": "ferromagnetic", "kind_of_order_is_decided_in_this_method": false}, "notes_on_the_results": {"notes": ["The anisotropy is not settled, since second variation couldn't be solved, and self-consistent runs alone aren't made for an order of so low a symmetry. The finest k-mesh has 48 points, with a smearing of 0.05 eV.", "The remaining notes are on the crystal's structure and ground state.", "The crystal's relaxation began in space group Imma with 18 atoms in the primitive cell, and didn't keep that symmetry.", "The magnetic order is undecided, since the lowest states are too close to rank with confidence."]}, "run_times": {"this_calculation": ["r²SCAN single point with force-theorem magnetic anisotropy, stopped by an error (18 atoms, 3×3×3 k-mesh, spin-polarised): 44 s on 16 vCPUs (Intel Xeon).", "r²SCAN single point (18 atoms, 3×3×3 k-mesh, spin-polarised): 62 s on 4 vCPUs (Intel Xeon).", "r²SCAN single point (18 atoms, 48 k-points, spin-polarised): 27 s on 16 vCPUs (Intel Xeon).", "pymatgen, Ewald sums of magnetic dipoles: 2 s on 4 vCPUs (Intel Xeon).", "Together these used 23 vCPU-minutes."]}}